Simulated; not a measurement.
{"formula": "Cd4Al6MoO16", "space_group": "I-43m", "property": "band gap under pressure", "method": {"name": "r²SCAN, from cells of slightly less and more volume with the shape and atoms relaxed, at 0 K", "program": "dft", "known_error": "In our tests of r²SCAN on nine mostly stiff crystals without moments, the gap's dE/d ln V was on average 1.0 eV from the measured one and its dE/dP 7 meV per GPa, though a soft crystal's error per GPa can be many times that."}, "notes": ["The remaining notes are on the crystal's structure and ground state.", "In a wide-gap oxide of Ti, V, Nb, Ta, Mo or W, the gap in r²SCAN is typically 0 to 15% below the measured edge of absorption, by our tests."], "values": {"gap_slope_with_pressure_meV_per_GPa": 38.0, "gap_slope_with_log_volume_eV": -3.52, "least_direct_gap_slope_with_log_volume_eV": -3.56, "hydrostatic_bulk_modulus_GPa": 92.7}, "structure": {"cell": {"a": 9.209}, "sites": [["Cd", "8c", 0.2504, 0.2504, 0.2504], ["Al", "12d", 0.25, 0.5, 0], ["Mo", "2a", 0, 0, 0], ["O", "8c", 0.1105, 0.1105, 0.1105], ["O", "24g", 0.1444, 0.1444, 0.5658]], "relaxed_in": "r²SCAN", "starting_structure": "a calculated one from the Materials Cloud three-dimensional crystals database, as copied in the data set Massive Atomic Diversity"}, "ground_state": {"method": "r²SCAN", "program": "dft", "energy_above_hull_meV_per_atom": 39, "band_gap_eV": 3.65, "magnetic_order": "none"}, "notes_on_the_results": {"notes": ["With 2% less and more volume (steps of 0.02 in ln V), and the shape and atoms relaxed, the pressure changes by +1.90 and −1.81 GPa, which is a bulk modulus of 92.7 GPa.", "The r²SCAN gap changes by +70 meV when squeezed and by −71 meV when stretched, so dE/d ln V is −3.52 eV and dE/dP is 38.0 meV per GPa.", "The least direct gap changes by +69 meV when squeezed and by −73 meV when stretched, so its dE/d ln V is −3.56 eV and its dE/dP is 38.4 meV per GPa."]}, "run_times": {"this_property": ["r²SCAN relaxation in a fixed cell, 3 runs (27 atoms, 5×5×5 k-mesh): from 10 s (1 step) to 21 s (4 steps) on 16 vCPUs (AMD EPYC), summing to 47 s.", "r²SCAN single point with band energies, 3 runs (27 atoms, 3×3×3 k-mesh, bands at 9 k-points): 14 to 19 s each on 4 vCPUs (AMD EPYC), summing to 52 s.", "Together these used 16 vCPU-minutes."]}}